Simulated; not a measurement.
{"material": "BaCdGe", "space_group": "P6_3/mmc (194)", "method": "Plane-wave PAW DFT in our DFT code, on a perfect, fully ordered crystal, which may really be disordered, or stable only at another pressure or temperature. The main method, r²SCAN, relaxed it at 0 K within its space group, and searched its primitive cell for a lower electronic or magnetic state. Its Fermi surface is in r²SCAN, PBEsol, LAK (the meta-GGA of Lebeda, Aschebrock and Kümmel), HSE06 and r²SCAN with spin–orbit coupling, all from that structure and any moments, with no further search. Spin–orbit coupling is left out unless it's named. The interpolated bands were cut into sheets at a row of energies, for a thermal mean at 295 K, and Chambers's formula was summed over the electrons' semiclassical orbits on them, without magnetic breakdown. Except in any section on phonons, the scattering isn't calculated. Every state is assumed to have either the same mean free path λ or the same relaxation time, whose size then cancels from the weak-field Hall coefficient.", "definitions": "The Hall tensor R is that of E = (R B) × J, and is negative for electrons. Its mean is a third of its trace. The Hall density is 1/|eR|, from that mean, and counts the carriers only for a single round pocket. ρλ is the resistivity times an equal path, and its mean is that of the mean conductivity. The Hall mobility is the size of the mean R over the mean resistivity, so in an anisotropic metal it mixes directions. It's left out where the anisotropy is extreme, or puts it above the mobility for every choice of axes. The ballistic conductance is per area of the named plane. x lies along a, y in the plane of a and b, and z at right angles to both.", "tests": "Our tests, as shares of a Hall tensor's largest component (or of 0.5e-10 m³/C, if that is more), for assumed scattering: in the main method, finer meshes and sheets moved about 4,000 metals' tensors at 0 K by a median 0.3%, about one in 100 by over 10%, and the worst by 56%. Our own sum over the triangles stands in for the orbits where the usual sheets failed, where ρλ differs over tenfold between directions, or where the tensors at 0 and 295 K lie very far apart. In PBEsol, VASP with BoltzTraP2 repeated 131 cells of up to 8 atoms within a median 2.5% for equal paths and 5% for equal times, though a tenth were over about 20% off, and the worst 73%. The finer settings moved the mean transverse magnetoresistance at 100 T nm by a median 0.3% of itself and up to 20%, where it's over 0.001%. HSE06's k-mesh is twice as coarse as the others', and neither it nor the phonons' meshes were tested.", "lab_check": "Our Hall coefficients missed their lab check, which was fixed beforehand for equal paths. In 15 nonmagnetic compounds at room temperature, two of them silicides and none an aluminide, the main method's differed from the measured ones by a median 59%, with one sign wrong, and 5 of 14 elements' signs were wrong too. For equal times the compounds' differed by 57%, with no sign wrong. With the phonons' own scattering they differed by 39%, with no sign wrong, in the 14 that gave a value. Most of the measurements are of films or were read off figures, and three doubtful ones were left out. Other studies of three of our worst misses, which we looked for only afterwards, differ from those used by up to tenfold and lie nearer to ours, so these figures may overstate our errors up to twofold.", "doubts": ["Some of these results are doubtful; see the notes after them."], "with_the_phonons'_scattering": "Its phonons weren't calculated, so its stability is unchecked too.", "Hall_coefficient_at_295_K_for_assumed_scattering_1e-10_m3_C": {"r²SCAN": {"equal_mean_free_paths": {"field along a": -96.0, "field along c": 57.0, "mean": -45.0}, "equal_relaxation_times": {"field along a": 142.0, "field along c": 673.0, "mean": 319.0}}, "PBEsol": {"equal_mean_free_paths": {"field along a": -44.8, "field along c": 13.7, "mean": -25.3}, "equal_relaxation_times": {"field along a": 79.9, "field along c": 238.0, "mean": 133.0}}, "LAK": {"equal_mean_free_paths": {"field along a": -112.0, "field along c": 85.1, "mean": -46.1}, "equal_relaxation_times": {"field along a": 229.0, "field along c": 820.0, "mean": 426.0}}, "HSE06": {"equal_mean_free_paths": {"field along a": -133.0, "field along c": 194.0, "mean": -23.9}, "equal_relaxation_times": {"field along a": 468.0, "field along c": 1780.0, "mean": 906.0}}, "r²SCAN with spin–orbit coupling": {"equal_mean_free_paths": {"field along a": -107.0, "field along c": 48.1, "mean": -55.4}, "equal_relaxation_times": {"field along a": 124.0, "field along c": 529.0, "mean": 259.0}}}, "its_mean_for_equal_paths": {"sign": "All 5 methods with a value have it negative, though they share that assumption.", "range_across_methods_1e-10_m3_C": 31.5, "as_percent_of_their_mean_size": 80.0, "equal_times_give_the_opposite_sign_in": ["r²SCAN", "PBEsol", "LAK", "HSE06", "r²SCAN with spin–orbit coupling"]}, "by_band_in_r²SCAN_for_equal_paths": {"about": "The bands near the Fermi level, upwards in energy, but for those with next to no part. Two that a screw axis sticks together on a face of the zone count as one.", "bands": [{"percent_of_the_conductivity": 0.0, "part_of_the_mean_Hall_coefficient_1e-10_m3_C": 0.007}, {"percent_of_the_conductivity": 47.9, "part_of_the_mean_Hall_coefficient_1e-10_m3_C": 136.0}, {"percent_of_the_conductivity": 52.1, "part_of_the_mean_Hall_coefficient_1e-10_m3_C": -181.0}]}, "magnetoresistance": {"about": "The rise of the resistivity in a field, in % and to no finer than 0.001, for equal paths. It depends only on the field times the path. A mean is over fields and currents along x, y and z. These values have no lab check.", "transverse_mean": {"r²SCAN": {"100 T nm": 2.9, "1000 T nm": 160.0}, "PBEsol": {"100 T nm": 2.1, "1000 T nm": 100.0}, "LAK": {"100 T nm": 3.2, "1000 T nm": 190.0}, "HSE06": {"100 T nm": 4.5, "1000 T nm": 250.0}, "r²SCAN with spin–orbit coupling": {"100 T nm": 2.8, "1000 T nm": 160.0}}, "longitudinal_mean": {"r²SCAN": {"100 T nm": 0.13, "1000 T nm": 2.5}, "PBEsol": {"100 T nm": 0.13, "1000 T nm": 2.7}, "LAK": {"100 T nm": 0.14, "1000 T nm": 2.4}, "HSE06": {"100 T nm": 0.17, "1000 T nm": 2.3}, "r²SCAN with spin–orbit coupling": {"100 T nm": 0.15, "1000 T nm": 2.6}}, "in_r²SCAN_at_100_T_nm": {"field along x": {"current along x": 0.15, "current along y": 1.6, "current along z": 1.8}, "field along y": {"current along x": 1.6, "current along y": 0.15, "current along z": 1.8}, "field along z": {"current along x": 5.2, "current along y": 5.2, "current along z": 0.1}}}, "Fermi_surface": {"r²SCAN": {"rho_lambda_1e-16_ohm_m2": {"along a": 167.0, "along c": 428.0, "mean": 209.0}, "mean_speed_1e5_m_s": 4.13, "ballistic_conductance_1e15_S_m2": {"(0001)": 0.022, "(10-10)": 0.041, "(11-20)": 0.0412, "(10-11)": 0.039}}, "PBEsol": {"rho_lambda_1e-16_ohm_m2": {"along a": 92.4, "along c": 241.0, "mean": 116.0}, "mean_speed_1e5_m_s": 4.1, "ballistic_conductance_1e15_S_m2": {"(0001)": 0.0388, "(10-10)": 0.0736, "(11-20)": 0.0741, "(10-11)": 0.0701}}, "LAK": {"rho_lambda_1e-16_ohm_m2": {"along a": 213.0, "along c": 524.0, "mean": 265.0}, "mean_speed_1e5_m_s": 4.02, "ballistic_conductance_1e15_S_m2": {"(0001)": 0.0177, "(10-10)": 0.0322, "(11-20)": 0.0323, "(10-11)": 0.0306}}, "HSE06": {"rho_lambda_1e-16_ohm_m2": {"along a": 321.0, "along c": 855.0, "mean": 406.0}, "mean_speed_1e5_m_s": 3.95, "ballistic_conductance_1e15_S_m2": {"(0001)": 0.0112, "(10-10)": 0.0212, "(11-20)": 0.0213, "(10-11)": 0.0201}}, "r²SCAN with spin–orbit coupling": {"rho_lambda_1e-16_ohm_m2": {"along a": 166.0, "along c": 441.0, "mean": 210.0}, "mean_speed_1e5_m_s": 3.9, "ballistic_conductance_1e15_S_m2": {"(0001)": 0.022, "(10-10)": 0.041, "(11-20)": 0.0413, "(10-11)": 0.0389}}}, "at_0_K": {"Hall_coefficient_1e-10_m3_C": {"r²SCAN": {"equal_mean_free_paths": {"field along a": -121.0, "field along c": 36.0, "mean": -68.7}, "equal_relaxation_times": {"field along a": 147.0, "field along c": 718.0, "mean": 337.0}}, "PBEsol": {"equal_mean_free_paths": {"field along a": -44.7, "field along c": 12.1, "mean": -25.7}, "equal_relaxation_times": {"field along a": 87.2, "field along c": 245.0, "mean": 140.0}}, "LAK": {"equal_mean_free_paths": {"field along a": -162.0, "field along c": 44.2, "mean": -93.5}, "equal_relaxation_times": {"field along a": 245.0, "field along c": 905.0, "mean": 465.0}}, "HSE06": {"equal_mean_free_paths": {"field along a": -302.0, "field along c": 57.8, "mean": -182.0}, "equal_relaxation_times": {"field along a": 565.0, "field along c": 2230.0, "mean": 1120.0}}, "r²SCAN with spin–orbit coupling": {"equal_mean_free_paths": {"field along a": -132.0, "field along c": 28.0, "mean": -78.9}, "equal_relaxation_times": {"field along a": 126.0, "field along c": 560.0, "mean": 270.0}}}, "largest_change_of_a_component_with_finer_meshes_and_sheets_in_r²SCAN": {"equal_mean_free_paths": {"1e-10_m3_C": 0.68, "percent_of_the_largest_component": 0.6}, "equal_relaxation_times": {"1e-10_m3_C": 4.5, "percent_of_the_largest_component": 0.6}}}, "copper_calculated_likewise": {"Hall_coefficient_at_295_K_1e-10_m3_C": {"with_the_phonons'_scattering": {"r²SCAN": -0.399, "PBEsol": -0.389, "RPBE": -0.477}, "equal_mean_free_paths": {"r²SCAN": -0.357, "PBEsol": -0.358, "LAK": -0.35, "HSE06": -0.375}, "equal_relaxation_times": {"r²SCAN": -0.452, "PBEsol": -0.453, "LAK": -0.444, "HSE06": -0.472}}, "transverse_magnetoresistance_at_100_T_nm_percent": {"r²SCAN": 0.027, "PBEsol": 0.027, "LAK": 0.027, "HSE06": 0.028}}, "structure_in_r²SCAN": {"conventional_cell": {"lengths_A": [4.7011, 4.7011, 9.6001], "angles_deg": [90.0, 90.0, 120.0]}, "primitive_vectors_A": [[4.7011, 0.0, 0.0], [-2.3505, 4.0712, 0.0], [0.0, 0.0, 9.6001]], "fractional_sites": [["Ba", 0.0, 0.0, 0.0], ["Ba", 0.0, 0.0, 0.5], ["Cd", 0.3333, 0.6667, 0.25], ["Cd", 0.6667, 0.3333, 0.75], ["Ge", 0.3333, 0.6667, 0.75], ["Ge", 0.6667, 0.3333, 0.25]]}, "notes_on_the_results": {"doubts": ["In r²SCAN, LAK, HSE06 and r²SCAN with spin–orbit coupling its Fermi surface is small, so a slight shift of its bands or slight doping could change these values greatly.", "The mean Hall coefficient's sign depends on the scattering: r²SCAN's for equal paths is the opposite of that for equal times, and so may be wrong.", "In r²SCAN its bands' parts of the mean Hall coefficient for equal paths nearly cancel, so unequal scattering could change even its sign.", "In r²SCAN its ρλ differs 2.6-fold between directions, so a polycrystal's Hall coefficient can lie far from this mean."]}, "run_times": ["r²SCAN relaxation of the crystal, with a search for lower electronic states, in our DFT code (6 atoms): 107 s on 32 vCPUs (Intel Xeon).", "r²SCAN Fermi sheets at 295 K, with their orbits in a magnetic field, in our DFT code (6 atoms): 33 s on 16 vCPUs (Intel Xeon).", "r²SCAN Fermi sheets at 0 K, with their orbits in a magnetic field, in our DFT code, 2 runs (6 atoms): 11 to 13 s each on 16 vCPUs (AMD EPYC, Intel Xeon).", "PBEsol Fermi sheets at 295 K, with their orbits in a magnetic field, in our DFT code (6 atoms): 74 s on 16 vCPUs (AMD EPYC).", "PBEsol Fermi sheets at 0 K, with their orbits in a magnetic field, in our DFT code (6 atoms): 13 s on 16 vCPUs (Intel Xeon).", "LAK Fermi sheets at 295 K, with their orbits in a magnetic field, in our DFT code (6 atoms): 24 s on 16 vCPUs (Intel Xeon).", "LAK Fermi sheets at 0 K, with their orbits in a magnetic field, in our DFT code (6 atoms): 36 s on 16 vCPUs (Intel Xeon).", "HSE06 Fermi sheets at 295 K, with their orbits in a magnetic field, in our DFT code (6 atoms): 29 s on 16 vCPUs (AMD EPYC).", "HSE06 Fermi sheets at 0 K, with their orbits in a magnetic field, in our DFT code (6 atoms): 58 s on 16 vCPUs (Intel Xeon).", "r²SCAN with spin–orbit coupling Fermi sheets at 295 K, with their orbits in a magnetic field, in our DFT code (6 atoms): 163 s on 16 vCPUs (Intel Xeon).", "r²SCAN with spin–orbit coupling Fermi sheets at 0 K, with their orbits in a magnetic field, in our DFT code (6 atoms): 78 s on 16 vCPUs (Intel Xeon)."]}